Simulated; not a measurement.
{"formula": "HgBr2·H2O", "space_group": "Cmc2_1", "property": "band gap", "method": {"name": "HSE06, without phonons or spin–orbit coupling, but for the values that name the coupling", "program": "dft", "known_error": "In our tests on 150 semiconductors to which it gave 1 to 4 eV, HSE06 missed the measured gap by 0.3 eV on average, and was up to about 1 eV too narrow in ionic ones."}, "notes": ["The change that spin–orbit coupling makes to the gap is from HSE06 made self-consistent with it.", "In our tests on 16 gaps under 4 eV, HSE06 with the coupling was 0.2 eV narrower than measured on average, and it can be 1 eV narrower in an ionic crystal.", "Coordinates of k are in the reciprocal axes of the conventional cell."], "caution": "The crystal's structure or ground state is in some doubt; see the notes after the results.", "values": {"band_gap_eV": 3.27, "gap_type": "indirect, but nearly direct", "valence_top_at": "zone-boundary point k = (1, 0, 0)", "conduction_bottom_at": "Γ", "least_direct_gap_eV": 3.29, "least_direct_gap_at": "Γ", "band_gap_with_spin_orbit_eV": 3.19, "gap_type_with_spin_orbit": "indirect", "least_direct_gap_with_spin_orbit_eV": 3.28}, "structure": {"cell": {"a": 8.363, "b": 8.306, "c": 7.951}, "sites": [["Hg", "4a", 0, 0.2144, 0], ["O", "4a", 0, 0.0256, 0.2836], ["H", "8b", 0.0914, 0.0817, 0.332], ["Br", "8b", 0.2087, 0.2815, 0.5189]], "relaxed_in": "r²SCAN+rVV10", "starting_structure": "a calculated one from the Alexandria database"}, "ground_state": {"method": "r²SCAN+rVV10", "program": "dft", "energy_above_hull_meV_per_atom": 81, "band_gap_eV": 2.42, "band_gap_with_spin_orbit_eV": 2.35, "magnetic_order": "none"}, "notes_on_the_results": {"notes": ["The remaining notes are on the crystal's structure and ground state.", "The crystal's relaxation moved far from the starting structure."]}, "run_times": {"this_property": ["HSE06 single point (12 atoms, 32 k-points): 14 s on 16 vCPUs (Intel Xeon).", "HSE06 single point with band energies (12 atoms, 3×3×3 k-mesh, bands at 1 k-point): 6 s on 16 vCPUs (AMD EPYC).", "HSE06+SOC single point with band energies (12 atoms, 3×3×3 k-mesh, bands at 1 k-point): 86 s on 16 vCPUs (Intel Xeon).", "Together these used 28 vCPU-minutes."]}}